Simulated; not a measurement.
{"formula": "Ba2MgB2S6", "space_group": "R-3m", "property": "electric field gradients and quadrupole couplings", "method": {"name": "r²SCAN", "program": "dft", "known_error": "In our tests on 74 crystals, 83 quadrupole couplings of various elements lay typically 10% from the measured ones, and within 25% four times in five, though small ones can be far off."}, "notes": ["The gradients are for atoms at rest. Vzz is the tensor's principal value of largest size. A coupling is the size of eQVzz/h, for the isotope's tabulated quadrupole moment Q (Stone, IAEA, INDC(NDS)-0833, 2021)."], "caution": "Some of these results are doubtful; see the notes after them.", "values": {"sites": {"Ba": {"Vzz_1e21_V_per_m2": 13.5, "asymmetry": 0.0, "isotope": "137Ba", "quadrupole_coupling_size_MHz": 76.8, "highest_NQR_line_MHz": 38.4}, "Mg": {"Vzz_1e21_V_per_m2": 0.022, "asymmetry": 0.0, "isotope": "25Mg", "quadrupole_coupling_size_MHz": 0.104, "highest_NQR_line_MHz": 0.031}, "B": {"Vzz_1e21_V_per_m2": 2.48, "asymmetry": 0.0, "Vzz_axis": "along c", "isotope": "11B", "quadrupole_coupling_size_MHz": 2.43, "highest_NQR_line_MHz": 1.22}, "S": {"Vzz_1e21_V_per_m2": -9.1, "asymmetry": 0.93, "isotope": "33S", "quadrupole_coupling_size_MHz": 15.3, "highest_NQR_line_MHz": 8.67}}}, "structure": {"cell": {"a": 6.543, "c": 20.086}, "sites": [["Ba", "6c", 0, 0, 0.2274], ["Mg", "3a", 0, 0, 0], ["B", "6c", 0, 0, 0.4139], ["S", "18h", 0.1603, 0.8397, 0.5828]], "relaxed_in": "r²SCAN", "starting_structure": "a calculated one from the Open Quantum Materials Database"}, "ground_state": {"method": "r²SCAN", "program": "dft", "energy_above_hull_meV_per_atom": 73, "magnetic_order": "none"}, "notes_on_the_results": {"notes": ["By Löwdin's projections, B's p orbital along the axis of Vzz holds 0.60 electrons, and the two across it 0.83 each on average. These counts move charge from anions to cations, so they compare only between sites with like neighbours, and to about 0.03 electron. In our tests such counts followed large changes of a gradient, but not always those of about 10%.", "Where the asymmetry is near 1, Vzz's sign and axis say little.", "The remaining notes are on the crystal's structure and ground state.", "At its size, the gap in r²SCAN is typically 20 to 40% too narrow, by our tests, and can be under half the real one."]}, "run_times": {"this_property": ["r²SCAN single point with electric field gradients (11 atoms, 196 k-points): 8 s on 4 vCPUs (AMD EPYC).", "r²SCAN single point (11 atoms, 196 k-points): 10 s on 4 vCPUs (AMD EPYC).", "Together these used 72 vCPU-seconds."]}}